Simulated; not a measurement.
{"formula": "CaLa2IrO6", "space_group": "P2_1/c", "property": "Bader charges", "method": {"name": "r²SCAN, with Bader's analysis of the density", "program": "our DFT code", "known_error": "In our tests on over 100 crystals, our DFT code's and VASP's mean charges of an element differed by 0.01 e in the median, and by about 0.3 e at most, in perchlorates, where our DFT code's match a calculation with all the electrons."}, "notes": ["A Bader charge is not an oxidation state: in a salt it's usually smaller, and in an alloy it also counts how the atoms share the space.", "Our own script averages the atoms' charges, and gives any maximum of the density on a bond between two like atoms of a non-metal or metalloid to those atoms.", "The values leave out spin–orbit coupling.", "The remaining notes are on the crystal's structure and ground state.", "The ground state's two gaps alone don't show whether spin–orbit coupling has inverted the bands.", "With spin–orbit coupling a gap in r²SCAN is usually too narrow, unless the bands are inverted, so it needn't be nearer the real one than the gap without.", "The magnetic orders were compared without spin–orbit coupling, which is strong on Ir, and can change which is lowest.", "r²SCAN can choose the wrong magnetic order, or give one to a crystal that really has none."], "caution": "The crystal's structure or ground state is in some doubt; see the notes after the results.", "structure": {"cell": {"a": 5.69, "b": 5.953, "c": 9.878, "beta": 124.78}, "sites": [["Ca", "2a", 0, 0, 0], ["La", "4e", 0.2688, 0.0598, 0.7485], ["Ir", "2d", 0.5, 0, 0.5], ["O", "4e", 0.1587, 0.0372, 0.2676], ["O", "4e", 0.2635, 0.6894, 0.0561], ["O", "4e", 0.3819, 0.2181, 0.0591]], "relaxed_in": "r²SCAN", "starting_structure": "a calculated one from the Alexandria database"}, "values": {"mean_charges_e": {"Ca": 1.53, "La": 2.14, "Ir": 1.73, "O": -1.26}, "mean_basin_volumes_Å3": {"Ca": 10.6, "La": 18.3, "Ir": 12.1, "O": 13.0}}, "ground_state": {"method": "r²SCAN", "program": "our DFT code", "energy_above_hull_meV_per_atom": 15, "magnetic_order": "ferromagnetic", "kind_of_order_is_decided_in_this_method": false}, "notes_on_the_results": {"notes": ["The remaining notes are on the crystal's structure and ground state.", "The magnetic order is undecided, since the lowest states are too close to rank with confidence.", "The gap depends on the order: in r²SCAN and on the same k-points, another state, with opposed spins and no net moment, has a gap that is 0.06 eV wider.", "Without a U, the gap in r²SCAN of a compound with moments on an open d shell can be several times too narrow."]}, "run_times": {"this_property": ["Our DFT code, r²SCAN single point with Bader charges (20 atoms, 192 k-points, spin-polarised): 62 s on 16 vCPUs (AMD EPYC)."]}}